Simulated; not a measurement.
{"defect": "a dangling bond on O, backed by one Si", "passivant": "H", "place": "3.6 Å into the amorphous SiO₂ from interface 2, Si(110) under SiO₂", "stack": "SiO₂ on Si(110) (model 2)", "series": ["H on the dangling bonds in a stack of SiO₂ on Si(110) (model 2)"], "model": "The clean cell has 230 atoms and is 10.9 × 11.5 Å in the plane. It repeats 20 Å of Si and 10 Å of amorphous SiO₂, with no vacuum. In the plane the Si has r²SCAN's lattice constant (a = 5.444 Å). The film is one small, fully bonded network of about 2.4 g/cm³, which stands in for the glass. The channel's atoms with one, two and three bonds to O number 5, 1 and 6 at interface 1, and 3, 2 and 6 at interface 2. The cell is one of 48 networks that were annealed by switching bonds under a model of springs, with four H atoms on chosen sorts of site. The learned potential PET-MAD relaxed the lowest, and r²SCAN chose among eight for a low energy, a clean gap, a small field in the channel and a usual density. The cell was aged until 47 anneals and pushes with PET-MAD proposed nothing that r²SCAN put 0.01 eV lower. r²SCAN then relaxed its atoms and its period. A real interface has many local structures, and this is only one.", "method": "Plane-wave PAW DFT in our DFT code, with waves that fade out about a cutoff of 510 eV and end at 561, the one k-point (¼, ¼, ¼) and 0.01 eV of Gaussian smearing. The meta-GGA r²SCAN and the screened hybrid HSE06 each relaxed all the atoms, at a fixed lattice. The learned potential PET-MAD, which knows no charge, relaxed 11 starts of the bare defect and 13 with the passivant, and proposed their forms. Rough neutral single points, and then the relaxed states' orbitals, suggested which charges could be stable with the Fermi level between about -1.6 and 2.7 eV on HSE06's scale below. No charge past ±4 was tried, nor past ±2 in a cell that differs from the clean one only by an O atom or an added H. r²SCAN relaxed the likeliest forms, and any that were built by rule, with the charge 0 or −1 when bare and 0 with the passivant. In each charge that the passivated one held, it also relaxed any new form among the lowest two that another learned potential found from those forms and 32 or more distortions. For the bare neutral, HSE06 also had three starts with the O pushed 0.45 Å aside. HSE06 relaxed the lowest of them, and further starts. Each charge's lowest state was then solved again with a free spin and a search for lower electronic states. A charge counts only if it stays at the defect, and its periodic images are removed by this study's own solution of Komsa and Pasquarello's model for layered dielectrics. The single points are only of the charges that HSE06 holds. So small a cell can't show a shallow level. A layer's band edges are calculated apart, in the same functional on a k-mesh, and lined up by the potential at its inner atoms. They are the bulk material's, and lack a thin layer's confinement, though a monolayer's are those of the lone sheet. A crystal's have r²SCAN's shift from spin–orbit coupling, which nothing else has, and a glass's lie in the tails of its bands. No energy has vibrations or temperature.", "known_errors": "Against 10 measured activation energies of H₂'s reaction with dangling bonds and of the H's loss, with zero-point terms, HSE06 was 0.35 eV off on average (16% of their size). That missed our marks, but beat predicting no change between like cases. The others' mean misses were: HISS 0.36 eV (17%), r²SCAN 0.39 eV (18%). At the Si and Ge of a channel, its barriers counted from H₂ in the gas were on average 0.33 eV too low (21%), and its energies to free an H atom 0.48 eV too high (18%). Some of the measured barriers count from H₂ dissolved in the oxide, which could move that first error by 0.1 eV (6%) either way. Those are all in Si, SiGe, SiC or SiO₂, and no other material's, passivant's or step's energy was checked. r²SCAN's anharmonic X–H stretches were on average 2.6% from 12 measured ones, some of them on free surfaces. That failed our check, as it did no better between like cases than predicting no change. Against 10 measured levels of dangling bonds at Si and SiC under SiO₂, HSE06 was 0.58 eV off on average (28% of the gap). That failed our check, as it did no better between like cases than predicting no change. On Si its +1/0 levels were on average 0.31 eV too low (28%), and its 0/−1 levels 0.13 eV too high (12%). On SiC those of a C adatom over a second-layer C, which may not be the measured centre, were 2.01 eV too high (62%). Against 46 measured levels of main-group defects in bulk crystals, placed in the middle of such stacks' channels, HSE06 gave a value for 43, and was 0.13 eV off on average (7% of the gap). That missed our marks, but beat predicting no change between like cases. Against 24 measured levels of transition metals placed likewise, HSE06 was 0.18 eV off on average (13% of the gap). That passed our check. Against 9 measured levels in insulators, which are less surely assigned, HSE06 gave a value for 7, and was 0.54 eV off on average (8% of the insulator's calculated gap), mostly too low. That missed our marks, but beat predicting no change between like cases. Against 36 measured valence offsets at insulators, HSE06 was 0.73 eV off on average (36% of their size), mostly too low. That missed our marks, but beat predicting no change between like cases. HSE06's isotropic hyperfine couplings were a median of 22% from 9 measured ones. That missed our marks, but beat predicting no change between like cases. This stack's HSE06 barrier for holes from Si into amorphous SiO₂, as a mean over its interfaces, is 0.81 eV (18%) under the median of 4 laboratories' measurements. This stack's HSE06 barrier for electrons from the valence edge of Si into amorphous SiO₂, as a mean over its interfaces, is 0.43 eV (10%) under the median of 2 laboratories' measurements. A 4×4 k-mesh moved r²SCAN's formation energies of seven defects by up to 0.03 eV (about 1%) in a stack on Si that is 12 Å wide, and a Si vacancy's by 0.18 eV (about 5%) in one of 11 Å. The search for forms had one round unless the method says two, and it can miss a lower one, above all in a glass. After one round, a harder search put some charge over 0.1 eV lower in r²SCAN in 18 of 70 random defects, by 0.55 eV on average (19% of those formation energies) and up to 1.3. After two, a third round did so in 8 of 50 others, by 0.47 eV on average (23% of those formation energies) and up to 1.0. A state with fewer than two unpaired electrons had our DFT code's light search for lower electronic states, and its standard one lowered none of 180 such states. In 139 defects, VASP's r²SCAN levels on the same structures differed by 0.02 eV on average (0.8% of the first layer's HSE06 gap). In 73 cases drawn at random, a wider search from another seed found a passivated form over 0.1 eV lower in r²SCAN for 21, by up to 3.44 eV (74% of its binding energy). In 69 cases, VASP's r²SCAN binding energy on the same structures differed by 0.03 eV on average (0.5%).", "notes": ["The passivated site is the clean stack's own, which was built round this H.", "In each charge the search preferred forms in which the passivant stays as a cap on that atom. One with other bonds can be lower.", "The lone interstitial: In HSE06's charge +1 it brings the new bond O202–H231. In HSE06's charge −1 it brings the new bond Si151–H231.", "Bare: None of the other charges that were tried gave HSE06 a deep level in that range. This cell can't show a shallow level.", "Bare: The defect may have further levels in its own layer's wider gap, since a charge whose orbital lies in the bands of Si can't be kept on it here.", "With the passivant: No other charge was run, as no form had an orbital at the defect that could take one in that range. This cell can't show a shallow level.", "With the passivant: The defect may have further levels in its own layer's wider gap, since a charge whose orbital lies in the bands of Si can't be kept on it here.", "The interstitial H that some binding energies count from isn't at the named place in every charge. In HSE06 its charge −1 lies 1.6 Å into the amorphous SiO₂."], "conventions": "Edges, levels and orbitals count from each functional's own valence edge of Si, where that layer comes nearest to the bare defect, though a lone interstitial inside that layer counts from the edge at its own place. A built-in field makes that edge vary with depth, which moves any energy that changes the charge. A binding energy is what it takes to remove the passivant, and a reaction energy is negative where passivation gives energy off. An energy at an edge or at mid-gap has the Fermi level there in Si, and each defect in its lowest held charge. Atoms keep their numbers in the clean stack, added ones follow those, and z runs across the layers. Each near atom is at its periodic image nearest the defect, so a bond may cross the cell's edge. An IAO charge is an atom's charge in our DFT code's intrinsic atomic orbitals.", "band_edges_eV": {"HSE06": {"Si": {"valence": 0.0, "conduction": 1.13}, "amorphous SiO₂": {"valence": -3.66, "conduction": 3.81}}, "HISS": {"Si": {"valence": 0.0, "conduction": 1.41}, "amorphous SiO₂": {"valence": -4.15, "conduction": 4.39}}, "TASK": {"Si": {"valence": 0.0, "conduction": 1.0}, "amorphous SiO₂": {"valence": -3.5, "conduction": 5.0}}, "r²SCAN": {"Si": {"valence": 0.0, "conduction": 0.76}, "amorphous SiO₂": {"valence": -3.09, "conduction": 3.28}}, "G₀W₀ from HSE06, in the bulk crystal, on HSE06's scale, with no like correction to the defect's levels": {"known_error": "G₀W₀'s edges aren't shown to be better than the hybrids'. It has no vertex terms or vibrations, its gap of Si is 1.41 eV, or 26% over the 1.12 measured at room temperature, and a start from r²SCAN made seven crystals' gaps 6 to 15% narrower.", "Si": {"valence": -0.55, "conduction": 0.86}}}, "binding_energy_eV": {"against a free H atom": {"at the valence edge": {"HSE06": 5.17, "HISS": 5.5, "r²SCAN": 4.81}, "at mid-gap": {"HSE06": 4.6, "HISS": 4.79, "r²SCAN": 4.43}, "at the conduction edge": {"HSE06": 4.04, "HISS": 4.09, "r²SCAN": 4.05}}, "against interstitial H, as found at one place 4.1 Å into the amorphous SiO₂": {"at the valence edge, where HSE06 gives that the charge +1": {"HSE06": 3.58, "r²SCAN": 3.48}, "at mid-gap, where HSE06 gives that the charge +1": {"HSE06": 3.58, "r²SCAN": 3.48}, "at the conduction edge, where HSE06 gives that the charge −1": {"HSE06": 3.4, "r²SCAN": 3.37}}}, "reaction_energy_at_mid-gap_eV": {"exchanging atoms with H₂ molecules": {"HSE06": -2.34, "HISS": -2.53, "r²SCAN": -2.09}}, "effect on the gap of Si": {"bare, it has the charge −1 across the gap, as a fixed charge or an ionised acceptor; with the passivant, it is neutral across the gap": ["HSE06", "HISS", "r²SCAN"]}, "lowest_held_charges_as_the_Fermi_level_rises_through_that_gap": {"bare": {"HSE06": ["−1"], "HISS": ["−1"], "TASK": ["−1"], "r²SCAN": ["−1"]}, "passivated": {"HSE06": ["0"], "HISS": ["0"], "r²SCAN": ["0"]}}, "charge_transition_levels_eV": {"bare": "No deep level was found.", "passivated": "No deep level was found."}, "agreement_of_the_functionals": {"spread_of_the_binding_energy_at_mid-gap": "0.36 eV, or 8% of HSE06's binding energy", "all_give_the_reaction_with_the_elements_one_sign": true, "all_give_one_effect_on_the_gap": true}, "bare_at_mid-gap_in_HSE06": [{"charge": "−1", "net_spin_moment_mu_B": 0, "atoms": [{"atom": "O125", "bonds_angstrom": {"Si10": 1.529}, "iao_charge": -1.02, "iao_charge_in_the_clean_stack": -0.85}], "largest_move_of_a_host_atom_angstrom": {"within 5 Å": 0.18, "beyond": 0.06}, "localised_orbitals": [{"eV": -0.61, "spin": "both", "filling": 1.0, "share_on_the_near_atoms": 0.72, "largest_shares": {"O125": 0.61}}, {"eV": -0.46, "spin": "both", "filling": 1.0, "share_on_the_near_atoms": 0.97, "largest_shares": {"O125": 0.8}}], "included_correction_for_periodic_images_eV": 0.16}], "passivated_in_HSE06": [{"charge": "0", "net_spin_moment_mu_B": 0, "atoms": [{"atom": "O125", "bonds_angstrom": {"H126": 0.96, "Si10": 1.598}, "bond_angles_degrees": [126.8], "iao_charge": -0.85, "iao_charge_in_the_clean_stack": -0.85}, {"atom": "H126", "bonds_angstrom": {"O125": 0.96}, "iao_charge": 0.42, "iao_charge_in_the_clean_stack": 0.42}], "distances_across_the_defect_angstrom": {"O125–H126": 0.96}, "largest_move_of_a_host_atom_angstrom": {"within 5 Å": 0.01, "beyond": 0.0}, "included_correction_for_periodic_images_eV": 0.0, "near_atoms_angstrom": {"O125": [0.47, -0.1, 0.02], "H126": [-0.47, 0.1, -0.02], "Si10": [1.14, -1.43, 0.6], "O167": [-1.68, 0.84, -1.45], "O217": [0.83, -1.62, 2.18], "O184": [0.67, -2.83, -0.07], "O187": [2.72, -1.37, 0.25], "Si148": [-0.79, 0.93, -2.84], "O195": [0.68, 1.57, -2.62], "O166": [2.49, -0.27, -2.08], "O183": [-0.57, -0.58, -3.38], "Si110": [2.27, 1.28, -2.39], "Si149": [-3.29, 0.56, -1.47], "O230": [-1.61, -1.25, 3.06], "Si137": [3.53, -1.03, -1.12], "O215": [-3.83, 0.57, 0.05], "O202": [2.9, 2.25, -1.26], "Si127": [-0.32, -2.23, 3.16], "O200": [-3.59, -0.88, -2.12]}}], "hydrogen's_vibrations_in_r²SCAN": {"charge": "0", "stretches_with_only_that_bond's_atoms_moving_per_cm": [{"bond": "O125–H126", "length_angstrom": 0.963, "with_H": {"harmonic": 3770, "anharmonic_fundamental": 3582}, "with_D": {"harmonic": 2744, "anharmonic_fundamental": 2645}}], "harmonic_modes_of_its_H_with_all_other_atoms_held_per_cm": [379, 770, 3662], "their_zero_point_energy_eV": {"H": 0.298, "D": 0.211}}, "run_times": ["r²SCAN relaxation in our DFT code, 5 runs (229 to 230 atoms): 39 to 255 s each on 16 vCPUs (AMD EPYC, Intel Xeon).", "search of the defect's forms with the learned potential PET-MAD, 4 runs (229 to 231 atoms): 215 to 596 s each on 16 vCPUs (AMD EPYC, Intel Xeon).", "r²SCAN single point with a search for lower states in our DFT code, 2 runs (229 to 230 atoms): 93 to 95 s each on 16 vCPUs (AMD EPYC).", "r²SCAN rough single points on the proposed forms in our DFT code, 8 runs (229 to 231 atoms): 39 to 159 s each on 16 vCPUs (AMD EPYC, AMD EPYC 9755, Intel Xeon, Intel Xeon 6975P-C).", "HSE06 relaxation in our DFT code (230 atoms): 251 s on 16 vCPUs (AMD EPYC).", "HSE06 single point with a search for lower states in our DFT code, 2 runs (229 to 230 atoms): 32 to 35 s each on one H200.", "HSE06 relaxation in our DFT code, 4 runs (229 atoms): 14 to 87 s each on one H200.", "HSE06 relaxation in our DFT code, 7 runs (229 to 231 atoms): 14 to 106 s each on one H100.", "HISS single point with a search for lower states in our DFT code, 2 runs (229 to 230 atoms): 54 to 55 s each on one H200.", "TASK single point with a search for lower states in our DFT code, 2 runs (229 to 230 atoms): 103 to 128 s each on 16 vCPUs (AMD EPYC).", "r²SCAN relaxation in our DFT code, 30 runs (230 to 231 atoms): 9 to 19 s each on one H100.", "relaxations with a learned potential, and not DFT, 7 runs (230 to 231 atoms): 3 to 9 s each on one shared H100.", "r²SCAN single point with a search for lower states in our DFT code, 4 runs (230 to 231 atoms): 10 to 13 s each on one H100.", "HSE06 single point with a search for lower states in our DFT code, 4 runs (230 to 231 atoms): 28 to 35 s each on one H100.", "HISS single point with a search for lower states in our DFT code (230 atoms): 60 s on one H100.", "r²SCAN displacements of hydrogen in our DFT code (230 atoms): 585 s on 16 vCPUs (AMD EPYC 9755)."]}